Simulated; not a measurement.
{"formula": "HfZr2Ru5Si2", "space_group": "P4/mbm", "property": "electric field gradients and quadrupole couplings", "method": {"name": "r²SCAN", "program": "dft", "known_error": "In our tests on 74 crystals, 83 quadrupole couplings of various elements lay typically 10% from the measured ones, and within 25% four times in five, though small ones can be far off."}, "notes": ["The gradients are for atoms at rest. Vzz is the tensor's principal value of largest size. A coupling is the size of eQVzz/h, for the isotope's tabulated quadrupole moment Q (Stone, IAEA, INDC(NDS)-0833, 2021). A site's number counts its element's sites in the structure's order.", "Spin–orbit coupling is left out, which can move the gradients at and beside Hf. In our tests it moved some heavy elements' by next to nothing, and Bi's in Bi₂Se₃ by over half."], "caution": "Some of these results are doubtful; see the notes after them.", "values": {"sites": {"Hf": {"Vzz_1e21_V_per_m2": -1.69, "asymmetry": 0.0, "Vzz_axis": "along c", "isotope": "177Hf", "quadrupole_coupling_size_MHz": 138, "highest_NQR_line_MHz": 29.6}, "Zr": {"Vzz_1e21_V_per_m2": -3.55, "asymmetry": 0.05, "isotope": "91Zr", "quadrupole_coupling_size_MHz": 15.1, "highest_NQR_line_MHz": 4.53}, "Ru1": {"Vzz_1e21_V_per_m2": 11.0, "asymmetry": 0.08, "isotope": "101Ru", "quadrupole_coupling_size_MHz": 122, "highest_NQR_line_MHz": 36.6}, "Ru2": {"Vzz_1e21_V_per_m2": 7.94, "asymmetry": 0.87, "isotope": "101Ru", "quadrupole_coupling_size_MHz": 88.4, "highest_NQR_line_MHz": 23.9}, "Si": {"Vzz_1e21_V_per_m2": -0.73, "asymmetry": 0.74}}}, "structure": {"cell": {"a": 9.82, "c": 3.257}, "sites": [["Hf", "2a", 0, 0, 0], ["Zr", "4g", 0.1735, 0.6735, 0], ["Ru", "2c", 0, 0.5, 0.5], ["Ru", "8j", 0.0699, 0.2126, 0.5], ["Si", "4g", 0.3748, 0.8748, 0]], "relaxed_in": "r²SCAN", "starting_structure": "a calculated one from the Alexandria database"}, "ground_state": {"method": "r²SCAN", "program": "dft", "energy_above_hull_meV_per_atom": 0, "magnetic_order": "none"}, "notes_on_the_results": {"notes": ["At Zr, Ru1, Ru2 and Si, a coarser mesh of k-points may change the gradient by up to a quarter, or by 0.04 × 10²¹ V/m² where it is small.", "Where the asymmetry is near 1, Vzz's sign and axis say little."]}, "run_times": {"this_property": ["r²SCAN single point with electric field gradients, 2 runs (20 atoms): 20 s (288 k-points) and 22 s (600 k-points) on 16 vCPUs."]}}